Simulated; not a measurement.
{"fragment": "AlH2(hfac)", "formula": "AlC5H3O2F6", "abbreviations": {"hfac": "hexafluoroacetylacetonate, C5HO2F6"}, "face": "θ-CuAl₂(001)", "about": "Part of a network of reactions for the thermal atomic layer deposition of CuAl2 on itself. The slab was cut from the crystal at rev-vdW-DF2's lattice (a = 6.044, c = 4.870 Å), and is 7.1 Å thick, with its lowest 55% of atoms held and Al outermost. In rev-vdW-DF2 it had the lowest surface energy of 29 endings of 9 low-index faces that aren't polar, each in its smallest cell, at chemical potentials midway between those of the film's equilibria with its two neighbouring solids. In rev-vdW-DF2's tests of this slab with Cl, CO and an adatom, a finer k-mesh than the energies' moved an energy of adsorption by up to 0.07 eV (5.8%), a wider cell (where the site was the same) by 0.02 eV (1.8%), and more held layers by 0.10 eV (8.0%), where the percentages are of those energies' mean size. The film is taken to be this form of the crystal, though it may grow in another, or be amorphous.", "method": "Plane-wave PAW DFT. rev-vdW-DF2 made the structures and vibrations, from starts that learned potentials proposed, and r²SCAN+rVV10, optB88-vdW and RPBE are single points on those structures. optB88-vdW is close kin to rev-vdW-DF2, so their agreement shows little, and RPBE has no dispersion, so it binds large fragments too weakly. A star marks what is adsorbed. Each fragment is alone in its cell on a clean face, where a film that grows is crowded and rough. Energies are electronic, with no zero-point energy unless they say so. The slab is Al80Cu30, with its lowest 60 atoms held, in a cell of 1.83 nm² by 25 Å, with a dipole correction. Its k-mesh is 2×2 shifted for structures and 3×3 for energies, which are extrapolated from a Gaussian smearing of 0.2 eV. Each energy had a search for lower electronic states. rev-vdW-DF2's also tested for a magnet, and the other methods have spin only where it found one. Free molecules and solids were relaxed in rev-vdW-DF2 too, in cells and meshes of their own, and each method has one cutoff for them and the slab. Atoms count as bonded within 1.22 times the sum of their covalent radii plus 0.1 Å, and hollows of different stacking aren't told apart. Wavenumbers are with the slab held still, so by the reduced mass the stretch of a bond to one of its atoms is too low, by up to about half where that atom is much the lighter.", "search": "The learned potential PET-MAD relaxed 112 starts, which were made by docking it at random sites. It then tried 96 changes to the lowest. Another learned potential relaxed 144 more starts. DFT relaxed 4 of the proposed structures.", "known_errors": ["Against 9 binding energies of H, O and small molecules on Ru, Rh and Ir, derived from measurements, the mean absolute error was 0.33 eV (29% of the mean size) in rev-vdW-DF2, 0.49 (43%) in r²SCAN+rVV10, 0.33 (29%) in optB88-vdW and 0.29 (25%) in RPBE. In rev-vdW-DF2, all of them were too strong. RPBE's error is mostly that of NH₃ and two alkanes, which it binds too weakly or not at all. In rev-vdW-DF2, 7 differences between them of over 0.2 eV (0.61 on average) were 25% off, and 100% had the right sign. So rev-vdW-DF2 missed our pass mark (0.2 eV and 25%, with differences under 50% off and 85% right in sign). Trends between faces are barely tested. No measured case had a halogen, a precursor or a large ligand, or was on Mo or a compound.", "In all 26 whole reactions that were checked against tabulated enthalpies (of metal halides, carbonyls and RuO₄), all four methods put the way from the gaseous precursor to the film too far uphill, by a mean 1.6 to 1.9 eV a molecule (47% to 57% of the mean size). Their spread doesn't show this error, and how it's shared among the steps is unknown.", "A random 75 early fragments were searched again, about three times as hard and from another seed. In rev-vdW-DF2 that found a state over 0.1 eV lower (3% of a mean formation energy) in 6 of them, by at most 0.8 eV. The larger ones among them had had about 50 to 65 starts on PET-MAD, where later ones have 112."], "first_starts_that_became_something_else_on_PET-MAD": {"AlH2(CF2C(O)CHC(CF3)O)* + F*": 19, "AlH(hfac)* + H*": 8, "AlH2(CF2C(O)CHC(CF2)O)* + 2 F*": 4, "AlH(CF2C(O)CHC(CF3)O)* + F* + H*": 2, "others": 4}, "adsorption_energy_eV": {"reaction": "AlH2(hfac)(g) → AlH2(hfac)*", "rev-vdW-DF2": -2.73, "r²SCAN+rVV10": -3.02, "optB88-vdW": -2.96, "RPBE": -1.09, "range": "1.93 eV, 79% of their mean size (0.29 eV without RPBE)", "signs": "agree"}, "formation_energy_eV": {"reaction": "Al(solid) + 2 H2O(g) + 5 CH4(g) + 6 HF(g) → AlH2(hfac)* + 13.5 H2(g)", "rev-vdW-DF2": 6.06, "r²SCAN+rVV10": 6.56, "optB88-vdW": 5.36, "RPBE": 9.41, "range": "4.05 eV, 59% of their mean size (1.20 eV without RPBE)", "signs": "agree"}, "desorption": {"about": "Whole, by detailed balance with an ideal gas, assuming that every collision sticks with no barrier, on 15 sites a nm². It may react sooner. The adsorbate's atoms vibrate harmonically on a rigid slab, with imaginary modes and those under 50 cm⁻¹ raised to that, which understates the entropy of what is loosely bound.", "°C": [200, 300, 400], "rev-vdW-DF2_zero_point_change_on_adsorbing_eV": -0.02, "free_energy_of_adsorption_at_10_Pa_eV": {"rev-vdW-DF2": [-1.23, -0.91, -0.61], "r²SCAN+rVV10": [-1.52, -1.21, -0.9], "optB88-vdW": [-1.46, -1.14, -0.83], "RPBE": [0.41, 0.72, 1.03]}, "log10_rate_constant_per_s": {"rev-vdW-DF2": [-9.3, -4.4, -0.9], "r²SCAN+rVV10": [-12.5, -7.0, -3.1], "optB88-vdW": [-11.8, -6.4, -2.6], "RPBE": [8.1, 10.0, 11.4], "range": [20.6, 17.0, 14.5], "range_without_RPBE": [3.2, 2.6, 2.2]}}, "in_rev-vdW-DF2": {"bonded": "H to 1 Al; O to 1 Al (×2); C to 1 Al", "bonds_to_the_slab_Å": {"H3–Al(s)": [1.83], "O4–Al(s)": [1.95], "C8–Al(s)": [2.17], "O9–Al(s)": [1.92]}, "own_bonds_Å": {"Al1–H2": 1.57, "Al1–H3": 1.64, "Al1–O4": 1.86, "O4–C5": 1.41, "C5–C6": 1.34, "C6–C8": 1.47, "Al1–O9": 1.84, "C8–O9": 1.49, "C8–C10": 1.52, "C10–F11": 1.36, "C10–F12": 1.36, "C10–F13": 1.36, "C5–C14": 1.5, "C14–F15": 1.36, "C14–F16": 1.35, "C14–F17": 1.37}, "bader_charge_e": -1.94, "bader_charges_e": {"Al1": 2.34, "O4": -1.43, "C5": 0.42, "C6": -0.03, "C8": -0.04, "O9": -1.42, "C10": 1.71, "F11": -0.62, "F12": -0.64, "F13": -0.66, "C14": 1.74, "F15": -0.62, "F16": -0.63, "F17": -0.65}, "work_function_eV": {"clean": 4.06, "with_it": 4.27}, "largest_move_of_a_slab_atom_Å": 0.69, "wavenumbers_cm-1": "31 36 48 55 61 80 100 131 153 178 209 215 256 281 288 299 346 361 407 418 461 485 502 504 539 548 575 600 608 634 647 684 730 765 809 860 869 906 991 1038 1052 1075 1098 1128 1175 1265 1285 1638 1733 1950 3102", "poses_and_their_eV_above_it_on_the_structures_mesh": [["H to 1 Al; O to 1 Al (×2); C to 1 Al", 0.0], ["H to 1 Al; O to 1 Al (×2); C to 1 Al", 0.03], ["Al to 4 Al and 1 Cu; H to 1 Al (×2); O to 1 Al (×2); C to 1 Al", 0.19], ["Al to 4 Al and 1 Cu; H to 1 Al (×2); O to 1 Al; C to 1 Al", 0.23]], "structure_Å": "Al1 0.00 0.00 2.71; H2 -0.19 -0.08 4.27; H3 -0.61 -1.26 1.85; O4 1.77 0.19 2.17; C5 2.24 1.31 2.88; C6 1.54 2.46 2.90; H7 1.94 3.28 3.49; C8 0.30 2.75 2.16; O9 -0.51 1.54 1.84; C10 -0.58 3.63 3.05; F11 -0.83 3.06 4.26; F12 0.03 4.82 3.29; F13 -1.79 3.89 2.51; C14 3.47 1.05 3.70; F15 3.30 -0.02 4.52; F16 3.79 2.12 4.46; F17 4.56 0.76 2.93; Al(s) -0.71 -1.81 0.11; Al(s) 2.02 0.26 0.24; Al(s) 0.97 3.62 0.29; Al(s) -1.19 1.47 0.04"}, "run_times": ["a search for a fragment's poses with the learned potential PET-MAD (127 atoms): 1,355 s on 16 vCPUs (AMD EPYC).", "relaxations with a learned potential, and not DFT (127 atoms): 14 s on one shared H100.", "rev-vdW-DF2 relaxation of a slab, 5 runs (110 to 127 atoms): 31 to 179 s each on 16 vCPUs (AMD EPYC).", "rev-vdW-DF2 single point on a slab, with a search for lower electronic states, 3 runs (110 to 127 atoms): 31 to 299 s each on 16 vCPUs (AMD EPYC).", "r²SCAN+rVV10 single point on a slab, with a search for lower electronic states, 2 runs (110 to 127 atoms): 165 to 277 s each on 16 vCPUs (AMD EPYC).", "optB88-vdW single point on a slab, with a search for lower electronic states, 2 runs (110 to 127 atoms): 66 to 89 s each on 16 vCPUs (AMD EPYC).", "RPBE single point on a slab, with a search for lower electronic states, 2 runs (110 to 127 atoms): 41 to 74 s each on 16 vCPUs (AMD EPYC).", "rev-vdW-DF2 force constants of an adsorbate by finite differences in the DFT code, 3 runs (127 atoms): 795 to 1,214 s each on 16 vCPUs (AMD EPYC)."]}